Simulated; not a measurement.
{"formula": "ScCrF5", "space_group": "P2_1/c", "property": "band gap", "method": {"name": "HSE06, without phonons or spin–orbit coupling", "program": "dft", "known_error": "In our tests on 44 magnetic insulators of 3d metals, HSE06 missed the measured gap, mostly an edge of absorption, by 0.7 eV on average, and was usually too wide."}, "notes": ["The least direct gap is taken within one spin.", "Excitations within a partly filled d shell can absorb light far below this gap.", "Coordinates of k are in the reciprocal axes of the conventional cell.", "The remaining notes are on the crystal's structure and ground state.", "r²SCAN+U can choose the wrong magnetic order, or give one to a crystal that really has none."], "caution": "The crystal's structure or ground state is in some doubt; see the notes after the results.", "structure": {"cell": {"a": 5.433, "b": 9.986, "c": 7.954, "beta": 105.61}, "sites": [["Sc", "4e", 0.0766, 0.2439, 0.363], ["Cr", "4e", 0.4978, 0.5035, 0.7231], ["F", "4e", 0.106, 0.2163, 0.6184], ["F", "4e", 0.1909, 0.605, 0.2156], ["F", "4e", 0.1932, 0.6167, 0.6617], ["F", "4e", 0.3505, 0.1046, 0.3789], ["F", "4e", 0.3527, 0.1116, 0.937]], "relaxed_in": "r²SCAN+U (U = 1 eV on Cr)", "starting_structure": "a calculated one from the Alexandria database"}, "values": {"band_gap_eV": 4.61, "gap_type": "indirect", "valence_top_at": "zone-boundary point k = (0.5, 0, 0)", "conduction_bottom_at": "Γ", "least_direct_gap_eV": 4.64, "least_direct_gap_at": "Γ", "sizes_of_the_largest_moments_within_atomic_spheres_μB": {"Cr": 3.08}}, "ground_state": {"method": "r²SCAN+U", "program": "dft", "energy_above_hull_meV_per_atom": 24, "band_gap_eV": 2.8, "magnetic_order": "ferromagnetic", "kind_of_order_is_decided_in_this_method": false}, "notes_on_the_results": {"notes": ["Both edges belong to the majority spin.", "The remaining notes are on the crystal's structure and ground state.", "The lowest calculated mixture of competing phases rests on the fitted energy of Cr, with which that metal's compounds are usually off by 0.1 eV for each of its atoms, and seldom by over 0.3. Alloys and other metal-rich compounds of Cr are left out in r²SCAN+U, and one of them might lower the mixture.", "The magnetic order is undecided, since the lowest states are too close to rank with confidence.", "The gap depends on the order: in r²SCAN+U and on the same k-points, another state, with opposed spins and no net moment, has a gap that is 0.15 eV wider."]}, "run_times": {"this_property": ["HSE06 single point with band energies (28 atoms, 24 k-points, bands at 5 k-points, spin-polarised): 53 s on 16 vCPUs (AMD EPYC)."]}}